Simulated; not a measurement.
{"formula": "Cs2BaCu3F12", "space_group": "C2/m", "property": "electric field gradients and quadrupole couplings", "method": {"name": "r²SCAN", "program": "dft", "known_error": "In our tests on 74 crystals, none a known magnet or with a U, 83 quadrupole couplings lay typically 10% from the measured ones, but small ones can be far off, and in four salts with nearly degenerate d orbitals Fe's Mössbauer splittings were mostly 1.6 to 3 times too large."}, "notes": ["The gradients are those of the magnetic state, whose order, uneven filling of the orbitals or slight distortion can give a site a gradient or an asymmetry that the structure's symmetry forbids. An NQR line leaves out the hyperfine field of that order, which would split it.", "The remaining notes are on the crystal's structure and ground state.", "Without a U, r²SCAN can turn an insulating oxide or halide with moments into a metal.", "r²SCAN can give a metal moments that are too large, or that the real one lacks, and can choose the wrong order."], "caution": "Some of these results are doubtful; see the notes after them.", "values": {"sites": null}, "structure": {"cell": {"a": 12.573, "b": 7.539, "c": 7.476, "beta": 125.39}, "sites": [["Cs", "4i", 0.4035, 0, 0.6331], ["Ba", "2a", 0, 0, 0], ["Cu", "2c", 0, 0, 0.5], ["Cu", "4e", 0.25, 0.25, 0], ["F", "4i", 0.1192, 0, 0.4277], ["F", "4i", 0.2664, 0, 0.1019], ["F", "8j", 0.0945, 0.1844, 0.717], ["F", "8j", 0.1422, 0.2886, 0.0908]], "relaxed_in": "r²SCAN", "starting_structure": "a calculated one from the Alexandria database"}, "ground_state": {"method": "r²SCAN", "program": "dft", "energy_above_hull_meV_per_atom": 6, "magnetic_order": "antiferromagnetic", "kind_of_order_is_decided_in_this_method": false}, "notes_on_the_results": {"notes": ["The gradients are for atoms at rest. Vzz is the tensor's principal value of largest size, in 10²¹ V/m², and η its asymmetry. C_Q is the size of eQVzz/h, for ⁶³Cu, which has spin 3/2 and Q = −220 mb (Stone, IAEA, INDC(NDS)-0833, 2021). A site's number counts its element's sites in the structure's order. None is given as a value, since a gradient at Cu didn't settle.", "The gradient at Cu1 didn't settle, since its Vzz of about −0.53 changes by 0.38 on a coarser mesh of k-points.", "At Cu2, Vzz = −7.41 towards a neighbouring F and η = 0.05, so ⁶³Cu has C_Q = 39.4 MHz and its NQR line at 19.7 MHz.", "By Löwdin's projections, Cu2's d orbitals hold 8.92 electrons, and dxy + dx²−y² − (dxz + dyz)/2 − dz² is −0.25, with z along the axis of Vzz. These counts move charge from anions to cations, so they compare only between sites with like neighbours, and to about 0.03 electron. A positive imbalance makes Vzz more positive, but uneven p orbitals, which aren't counted, often outweigh it.", "Vzz at other sites: Cs −3.67, Ba +8.27, F1 +12.9, F2 +13.6, F3 +16.6, F4 +12.1.", "At another element's site that isn't called unsure, a coarser mesh of k-points may change the gradient by up to a quarter, or by 0.04 × 10²¹ V/m² where it is small.", "The remaining notes are on the crystal's structure and ground state.", "The crystal's relaxation began in space group R-3m with 18 atoms in the primitive cell, and didn't keep that symmetry.", "The magnetic order is undecided, since the lowest states are too close to rank with confidence.", "A non-collinear magnetic order, of which none was calculated, is likely to be lower.", "The ground state's Fermi level lies about 0.5 eV above a gap of about 0.4 eV, with 2 electrons between them for every 36 atoms."]}, "run_times": {"this_property": ["r²SCAN single point with electric field gradients, 2 runs (36 atoms, spin-polarised): 2.1 min (98 k-points) and 2.4 min (192 k-points) on 16 vCPUs (Intel Xeon).", "r²SCAN single point (36 atoms, 200 k-points, spin-polarised): 4.2 min on 16 vCPUs (Intel Xeon).", "Together these used 2.3 vCPU-hours."]}}